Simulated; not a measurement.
{"formula": "CaSc2O4", "space_group": "Cmcm", "property": "Seebeck coefficient against doping and temperature", "of": {"carriers": "electrons"}, "method": {"name": "Boltzmann equation at a constant relaxation time, on r²SCAN's bands with spin–orbit coupling", "program": "The DFT code and BoltzTraP2 26.3.1", "known_error": "In our only tests with gaps over 1 eV in r²SCAN, on three oxides and TiCoSb, whose gaps reach 2.2 eV, it fell short of all 14 measured coefficients, typically by a third. Our checks add no k-points between the lines that a note describes, so a value can occasionally be off by several times what they show, above all where many bands cross near an edge, as in a supercell."}, "notes": ["Each mass is that of one parabolic band with as many electrons and the same conductivity or Seebeck coefficient.", "The values without an axis are for grains of all orientations side by side.", "While one sign of carrier conducts, the coefficient depends on how the relaxation time changes with energy, and not on its length. The second set of values has scattering in proportion to the density of states, which in doped crystals missed measurements by more, nearly always falling short, and sometimes had the wrong sign.", "The highest power factor is sought among the dopings of 10¹⁷ to 10²¹ per cm³ that give the coefficient the carriers' own sign, and leave the Fermi level within 0.5 eV of the gap.", "Doping only moves the Fermi level in the static crystal's bands, which is crude at 10²¹ per cm³. Phonon drag and polarons are left out, and whether the crystal can be so doped or so heated isn't calculated.", "The remaining notes are on the crystal's structure and ground state.", "The gap in r²SCAN is typically 20 to 30% too narrow, by our tests."], "structure": {"cell": {"a": 3.111, "b": 10.277, "c": 10.363}, "sites": [["Ca", "4c", 0, 0.1121, 0.25], ["Sc", "8f", 0, 0.3663, 0.0724], ["O", "4a", 0, 0, 0], ["O", "4c", 0, 0.4505, 0.25], ["O", "8f", 0, 0.2657, 0.61]], "relaxed_in": "r²SCAN", "starting_structure": "a calculated one from the Alexandria database"}, "values": {"net_doping_per_cm3": [1e+18, 1e+19, 1e+20, 1e+21], "seebeck_coefficient_microvolt_per_K": {"300 K": [-493, -297, -123, -32], "600 K": [-584, -387, -198, -63], "900 K": [-639, -441, -248, -91]}, "seebeck_coefficient_with_scattering_by_density_of_states_microvolt_per_K": {"300 K": [-448, -253, -89, -10], "600 K": [-535, -338, -153, -28], "900 K": [-585, -388, -196, -48]}, "seebeck_coefficient_by_axis_microvolt_per_K": {"a": {"300 K": [-493, -298, -124, -35], "600 K": [-586, -389, -200, -69], "900 K": [-643, -445, -253, -99]}, "b": {"300 K": [-494, -298, -124, -32], "600 K": [-584, -387, -198, -62], "900 K": [-638, -440, -247, -87]}, "c": {"300 K": [-490, -295, -120, null], "600 K": [-577, -379, -189, null], "900 K": [-623, -425, -231, null]}}, "conductivity_over_relaxation_time_1e18_per_ohm_m_s": {"300 K": [0.031, 0.31, 3.1, 27], "600 K": [0.03, 0.3, 3.0, 26], "900 K": [0.029, 0.29, 2.9, 26]}, "conductivity_over_relaxation_time_by_axis_1e18_per_ohm_m_s": {"a": {"300 K": [0.05, 0.5, 4.9, 45], "600 K": [0.049, 0.49, 4.8, 45], "900 K": [0.048, 0.47, 4.7, 44]}, "b": {"300 K": [0.029, 0.29, 2.9, 25], "600 K": [0.029, 0.28, 2.8, 25], "900 K": [0.027, 0.27, 2.7, 24]}, "c": {"300 K": [0.015, 0.15, 1.4, null], "600 K": [0.014, 0.14, 1.3, null], "900 K": [0.013, 0.13, 1.2, null]}}, "fermi_level_above_the_conduction_band_bottom_eV": {"300 K": [-0.08, -0.02, 0.07, 0.33], "600 K": [-0.22, -0.1, 0.04, 0.32], "900 K": [-0.38, -0.2, -0.01, 0.31]}, "conductivity_mass_in_electron_masses": {"300 K": [0.9, 0.9, 0.92, 1.0], "600 K": [0.93, 0.93, 0.94, 1.1], "900 K": [0.97, 0.97, 0.98, 1.1]}, "seebeck_mass_in_electron_masses": {"300 K": [1.0, 1.0, 1.0, 1.1], "600 K": [1.0, 1.0, 1.0, 1.1], "900 K": [1.0, 1.0, 1.0, 1.1]}, "highest_power_factor_over_relaxation_time_1e10_W_per_m_K2_s": {"300 K": 4.7, "600 K": 13, "900 K": 23}, "doping_at_that_power_factor_per_cm3": {"300 K": 9e+19, "600 K": 3e+20, "900 K": 4e+20}, "seebeck_coefficient_at_that_power_factor_microvolt_per_K": {"300 K": -133, "600 K": -133, "900 K": -138}, "gap_of_these_bands_eV": 3.31}, "ground_state": {"method": "r²SCAN", "program": "dft", "energy_above_hull_meV_per_atom": 16, "magnetic_order": "none"}, "notes_on_the_results": {"notes": ["The bands have a gap of 3.31 eV, against a gap of 3.32 eV without spin–orbit coupling.", "Within 0.3 eV of their bottom, the conduction bands have minima at the zone-boundary point k = (0, 1, 0) (one valley). Here k is in the reciprocal axes of the conventional cell. Valleys with a barrier of under 15 meV between them count as one. Where two bands cross, the interpolation can make the crossing look like a valley.", "The sums count the calculated bands' states within 1.2 eV of the band edges, with BoltzTraP2's limit on the Fermi function's argument (fd._FD_XMAX) set to 60. For the second set, our script finds the mean squared velocity at each energy in bins of 0.005 meV, on up to eight randomly shifted k-meshes.", "BoltzTraP2 interpolated the bands from 655 k-points that symmetry leaves distinct, and misses further points near the edges by about 1 meV. The crystal's lattice planes lie up to 10.4 Å apart, so each k-point near a band edge was put on a line of 12 across the zone, at right angles to those planes. As a check, the sums were repeated with lines of half as many, and with a Fourier series that is smoother from one line to the next, each time with other random shifts. That changes the given tables of Seebeck coefficients and conductivities by 5% or less, with a coefficient's size taken as at least 86 μV/K and at most 500. Any that it changes by over 5%, or doesn't give, is null, as is an axis's coefficient wherever its conductivity is. So is any mass or power factor that rests on one, or itself changes by over 10%, or whose best doping isn't settled.", "The remaining notes are on the crystal's structure and ground state.", "The crystal lies 16 meV per atom above another structure of this formula, a measured one (COD 1528585) in space group Pnma."]}, "run_times": {"this_property": ["r²SCAN+SOC single point with band energies, 3 runs (14 atoms, 80 k-points): from 17 s (bands at 54 k-points) to 28 s (bands at 157 k-points) on 16 vCPUs (AMD EPYC), summing to 64 s.", "r²SCAN+SOC single point with band energies, 2 runs (14 atoms, 80 k-points): 37 s (bands at 201 k-points) and 92 s (bands at 202 k-points) on 16 vCPUs (Intel Xeon).", "BoltzTraP2, band interpolation and Boltzmann transport, 3 runs (14 atoms, 12 bands): from 20 s (462 irreducible k-points) to 25 s (655 irreducible k-points) on 4 vCPUs (AMD EPYC), summing to 65 s.", "BoltzTraP2, band interpolation and search for valleys (14 atoms, 12 bands, 258 irreducible k-points): 4 s on 4 vCPUs (AMD EPYC).", "Together these used 56 vCPU-minutes."]}}